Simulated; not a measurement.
{"reaction": "[Co(H₂O)₆]²⁺ + C₇H₃NO₄²⁻ ⇌ [Co(C₇H₃NO₄)(H₂O)₃] + 3 H₂O", "what": "Binding of C₇H₃NO₄²⁻, to give Co(II) with 1 × dipicolinate, at a net charge of 0", "ligand": {"name": "dipicolinate", "as_a_neutral_molecule": "C₇H₅NO₄", "SMILES_without_its_movable_protons,_and_with_its_donors_numbered": "[n:1]1c(C([O-:4])=[O:5])cccc1C([O-:2])=[O:3]"}, "about": "An equilibrium in water at 25 °C and infinite dilution, of the sort that decides what wet etches, cleans and polishes dissolve and keep in solution. A complex here has one central atom, and is given in its lowest form found, with whatever number of bound waters that has. Ions and ligands are crossed to fill series, so many of these species would really precipitate, polymerise or react further, or form too slowly to be seen, and none of that is considered.", "series": ["Binding of C₇H₃NO₄²⁻, to give M(II) with 1 × dipicolinate, at a net charge of 0", "Binding of L, with a charge of −2, to give Co(II) with 1 × L, at a net charge of 0", "Binding of C₇H₃NO₄²⁻, to give Co(II) with n × dipicolinate, at a net charge of +2 − 2n"], "method": {"solvent": "There are two models of the water, both inside a continuum. The fuller one gives each solute 12 explicit outer waters, beyond any that are bound to its centre. The other has no outer waters. The continuum has no hydrogen bonds, and hydrates small or highly charged ions too weakly, so without outer waters a reaction that neutralises charge is often too favourable by many powers of ten.", "structures": "The learned potential OrbMol-v2, with a cheap continuum and corrections from DFT, searched the number of bound waters, the donors, the protons' places, the shape and the conformation. The lowest forms were then relaxed in B3LYP-D4 by PySCF, in C-PCM water with SMD's radii, with def2-SVP on H to F, def2-TZVP on heavier atoms (less the main groups' f functions), and diffuse functions on N, chalcogens and halogens. They were ranked by their free energy in ωB97M-V, the main method, less 8 kJ/mol for each bound water, which is our estimate of its gain from outer waters. The lowest was given outer waters, as were any close second and any likely form with one or two more bound waters, which may last only among outer ones. The lowest of those was then taken, by that method and the potential's vibrations, or by DFT's own where those were in doubt. It's used in every method. The model with no outer waters uses the form from which that cluster was begun, which needn't be its own lowest. Except under its clusters, a species is described below as it is with no outer waters.", "outer_waters": "The learned potential searched about 250 arrangements of the outer waters on that form, and B3LYP-D4 relaxed the whole of the likeliest cluster in which the solute keeps its protons and ligands. Its vibrations are from one-sided differences of DFT's forces, less the potential's estimate of their anharmonic error. A solute X has the chemical potential of X(H₂O)₁₂, less that of (H₂O)₁₂ at a twelfth of the liquid's concentration. One minimum so stands for the liquid's many arrangements. Bound waters may come off as it relaxes, which leaves more than 12 outer ones, and those further ones are subtracted at water's own chemical potential. The solute's conformation isn't searched again among the waters, so it may keep an inner hydrogen bond that they would really open. A free ligand, or an ion with only water's ligands, usually has the mean of two or three independent searches. Any CCSD(T) value with outer waters is ωB97M-V's, plus what CCSD(T) changes in the reaction without them, in which each proton is for this counted as H₃O⁺ less H₂O. There is none if a species has another form among the waters.", "free_energies": "All methods share the terms for nuclear motion: a rigid rotor with B3LYP-D4's unscaled harmonic vibrations, from differences of its forces, with Grimme's free-rotor entropy for modes under about 100 cm⁻¹. Small imaginary wavenumbers, which waters' nearly free turns often give, count as real. The terms include the spin's multiplicity and the symmetry number, which for a complex and its clusters is that of its donors on the nearest ideal polyhedron, halved if it's chiral and its ligand isn't. A linear complex has the whole molecule's, if that is larger. Other forms, conformers and orbital degeneracy aren't counted. Solutes are at 1 mol/L, and water is the pure liquid.", "energies": "Final energies are single points by PySCF, in the def2-TZVPD basis with density fitting, in SMD's continuum of water at 25 °C, with SMD18's radii for Br and I and at least 2 Å for each metal. Elements past Kr have def2's scalar-relativistic core potentials, and there is no other relativity, no spin–orbit coupling and no counterpoise correction. The second continuum is C-PCM, with 1.2 times the van der Waals radii (1.32 Å for H, and at least 2.4 Å for metals) and no surface tensions. The values in a vacuum are on the same structures. There most ions with two or more negative charges don't bind their last electrons, which only the basis holds in. Open shells are unrestricted. Several fillings of the centre's open shell were tried where its levels lie close.", "water": "With outer waters, a water molecule's chemical potential is the step from (H₂O)₁₂ to (H₂O)₁₃, by the means of about 16 searches of each. Without them, it's that of one molecule in the continuum, at 55.34 mol/L.", "properties": "Charges, spins and Wiberg's bond orders are of ωB97M-V's orbitals in SMD, in intrinsic atomic orbitals that are built on the free atoms' Hartree–Fock orbitals. The frontier levels are that calculation's too, where the lowest empty one is often a diffuse state, and the dipole is about the centre of mass.", "tests": "Of 464 species that were searched again with twice the starts, 13 came out over 14 kJ/mol lower with outer waters, which is 2.5 powers of ten in a constant, and 13 as much higher. The largest fall was 25 kJ/mol. Of 925 searches of outer waters on ions that had several, 1 ended over 25 kJ/mol above their middle one, or the lower of two. Such a stray is left out, but wouldn't be noticed in a complex with a ligand, which nearly always has only one. In 189 reactions with no outer waters, ωB97M-V/def2-QZVPPD was 2.9 kJ/mol from the main method on average (4.2% of their free energies' mean size). In 189 reactions with no outer waters, ωB97M-V by Psi4 was 0.9 kJ/mol from the main method on average (1.3% of their free energies' mean size).", "runs": "The runs below include those on rival forms, whose warnings needn't apply to the forms that are used."}, "doubts": ["Some of these results are doubtful; see the notes after them."], "results": [{"model": "with 12 outer waters", "equation": "[Co(H₂O)₆]²⁺ + C₇H₃NO₄²⁻ ⇌ [Co(C₇H₃NO₄)(H₂O)₃] + 3 H₂O", "known_error": "Against 553 binding constants that were measured, or follow from measured constants, ωB97M-V's values with 12 outer waters were 2.5 powers of ten off on average (50% of their mean size), with a mean error of +1.8. The other methods' average misses were: PBE0-D3(BJ) 3.3, r²SCAN-D4 2.9, CCSD(T) 2.5 (on 131). Between like-charged cases that differ only in the ion or the ligand, the 2741 changes were off by 67% of their measured mean size, and 92% of the 1754 of a power of ten or more had the right sign. Within one oxidation state, the 2708 changes were off by 67% of their measured mean size, and 92% of the 1736 of a power of ten or more had the right sign. The check of ωB97M-V, whose marks were 2 powers of ten, 50% and 85%, was missed. For the 80 with a ligand that we class, like this one, as binding by three or more donors, the mean error was +6.2, with a standard deviation of 4.0. For the 77 with this case's charges, the mean error was +2.1, with a standard deviation of 2.1. For the 52 with this ion, the mean error was +2.8, with a standard deviation of 2.4. For the 3 with this ligand, the mean error was +4.0.", "scatter": "Independent searches of one solute's outer waters scatter by about 6 kJ/mol, which here is a standard deviation of about 1.3 in the value.", "log₁₀ K of binding": {"ωB97M-V": 9.7, "PBE0-D3(BJ)": 12.3, "r²SCAN-D4": 11.8}, "agreement": "The 3 methods agree in sign, and span 2.6, or 27% of ωB97M-V's value. They share the structures and the model of the water, whose errors aren't in that spread."}, {"model": "with no outer waters", "equation": "[Co(H₂O)₆]²⁺ + C₇H₃NO₄²⁻ ⇌ [Co(C₇H₃NO₄)(H₂O)₃] + 3 H₂O", "known_error": "Against 553 binding constants that were measured, or follow from measured constants, ωB97M-V's values with no outer waters were 9.3 powers of ten off on average (185% of their mean size), with a mean error of +9.3. The other methods' average misses were: PBE0-D3(BJ) 10.0, r²SCAN-D4 10.1, LC-ωPBE-D3(BJ) 10.4, CCSD(T) 9.1 (on 188). Between like-charged cases that differ only in the ion or the ligand, the 2741 changes were off by 121% of their measured mean size, and 93% of the 1754 of a power of ten or more had the right sign. Within one oxidation state, the 2708 changes were off by 120% of their measured mean size, and 93% of the 1736 of a power of ten or more had the right sign. The check of ωB97M-V, whose marks were 2 powers of ten, 50% and 85%, was missed. For the 80 with a ligand that we class, like this one, as binding by three or more donors, the mean error was +16.8, with a standard deviation of 9.9. For the 77 with this case's charges, the mean error was +10.2, with a standard deviation of 3.4. For the 52 with this ion, the mean error was +7.8, with a standard deviation of 5.1. For the 3 with this ligand, the mean error was +11.6.", "log₁₀ K of binding": {"ωB97M-V": 18.6, "PBE0-D3(BJ)": 19.7, "r²SCAN-D4": 20.6, "LC-ωPBE-D3(BJ)": 20.9}, "agreement": "The 4 methods agree in sign, and span 2.3, or 12% of ωB97M-V's value. They share the structures and the model of the water, whose errors aren't in that spread.", "in_another_continuum": {"ωB97M-V in C-PCM": 25.4}}], "free_energy's_parts_kJ_per_mol": {"ωB97M-V energy in a vacuum": -1509.1, "ωB97M-V SMD solvation": 1436.9, "B3LYP-D4 nuclear motion, with spin and symmetry": -33.8, "total with no outer waters": -105.9, "ωB97M-V change to the model with outer waters": 50.4, "total with 12 outer waters": -55.6}, "species": [{"species": "[Co(H₂O)₆]²⁺", "spin": "quartet", "spins_tried": ["quartet"], "ωB97M-V_⟨S²⟩": 3.754, "coordination_number": 6, "shape": "octahedral", "bonds_to_the_centre": [{"donor": "H₂O", "B3LYP-D4_lengths_Å": [2.112, 2.113, 2.113, 2.126, 2.126, 2.126], "ωB97M-V_bond_orders": [0.16, 0.16, 0.16, 0.16, 0.16, 0.16]}], "ωB97M-V_charges_e": {"Co": 1.44, "H₂O, on average": 0.09}, "ωB97M-V_spin_on_the_centre": 2.8, "most_positive_proton": {"on": "O", "ωB97M-V_charge_e": 0.436, "B3LYP-D4_bond_length_Å": 0.971}, "ωB97M-V_levels_eV": {"highest filled": -10.672, "lowest empty": 0.311}, "ωB97M-V_dipole_D": 8.37, "ωB97M-V_SMD_solvation_energy_kJ_per_mol": -928.8, "B3LYP-D4_zero_point_energy_kJ_per_mol": 384.8, "B3LYP-D4_symmetric_stretch_of_the_bonds_to_the_centre_cm⁻¹": 346, "symmetry_number": 24, "searched": {"relaxations by the learned potential": 396, "constitutions ranked by DFT": 13, "forms that DFT began to relax": 12}, "other_forms": [{"form": "[Co(H₂O)₅]²⁺", "spin": "quartet", "shape": "trigonal bipyramidal", "donors": {"H₂O": 5}, "free_energy_above_it_with_no_outer_waters_kJ_per_mol": {"ωB97M-V": 27.5, "PBE0-D3(BJ)": 23.6, "r²SCAN-D4": 29.8, "LC-ωPBE-D3(BJ)": 21.7}}], "its_clusters_with_outer_waters": [{"hydrogen_bonds_given_to_the_outer_waters": 12, "hydrogen_bonds_taken_from_them": 6, "ωB97M-V_charge_on_them_e": 0.52, "B3LYP-D4_bonds_to_the_centre_Å": {"H₂O": [2.138, 2.142, 2.143, 2.153, 2.156, 2.156]}, "ωB97M-V_chemical_potential_less_that_with_no_outer_waters_kJ_per_mol": -12.3}, {"hydrogen_bonds_given_to_the_outer_waters": 12, "hydrogen_bonds_taken_from_them": 3, "ωB97M-V_charge_on_them_e": 0.63, "B3LYP-D4_bonds_to_the_centre_Å": {"H₂O": [2.072, 2.134, 2.137, 2.148, 2.15, 2.172]}, "ωB97M-V_chemical_potential_less_that_with_no_outer_waters_kJ_per_mol": -23.4}, {"hydrogen_bonds_given_to_the_outer_waters": 12, "hydrogen_bonds_taken_from_them": 4, "ωB97M-V_charge_on_them_e": 0.59, "B3LYP-D4_bonds_to_the_centre_Å": {"H₂O": [2.073, 2.13, 2.151, 2.156, 2.162, 2.167]}, "ωB97M-V_chemical_potential_less_that_with_no_outer_waters_kJ_per_mol": -14.9}]}, {"species": "C₇H₃NO₄²⁻", "spin": "singlet", "ωB97M-V_most_negative_donor's_charge_e": -0.77, "ωB97M-V_levels_eV": {"highest filled": -9.342, "lowest empty": 0.897}, "ωB97M-V_dipole_D": 13.99, "ωB97M-V_SMD_solvation_energy_kJ_per_mol": -827.9, "B3LYP-D4_zero_point_energy_kJ_per_mol": 243.1, "symmetry_number": 2, "searched": {"relaxations by the learned potential": 220, "constitutions ranked by DFT": 1, "forms that DFT began to relax": 4}, "its_clusters_with_outer_waters": [{"hydrogen_bonds_given_to_the_outer_waters": 0, "hydrogen_bonds_taken_from_them": 9, "ωB97M-V_charge_on_them_e": -0.62, "ωB97M-V_chemical_potential_less_that_with_no_outer_waters_kJ_per_mol": -27.3}, {"hydrogen_bonds_given_to_the_outer_waters": 0, "hydrogen_bonds_taken_from_them": 9, "ωB97M-V_charge_on_them_e": -0.6, "ωB97M-V_chemical_potential_less_that_with_no_outer_waters_kJ_per_mol": -18.4}, {"hydrogen_bonds_given_to_the_outer_waters": 0, "hydrogen_bonds_taken_from_them": 10, "ωB97M-V_charge_on_them_e": -0.66, "ωB97M-V_chemical_potential_less_that_with_no_outer_waters_kJ_per_mol": -28.1}]}, {"species": "[Co(C₇H₃NO₄)(H₂O)₃]", "spin": "quartet", "spins_tried": ["quartet"], "ωB97M-V_⟨S²⟩": 3.756, "coordination_number": 6, "shape": "distorted octahedral", "opposite_each_other": ["H₂O and H₂O", "H₂O and ring N of C₇H₃NO₄", "carboxyl O of C₇H₃NO₄ and carboxyl O of C₇H₃NO₄"], "bonds_to_the_centre": [{"donor": "ring N of C₇H₃NO₄", "B3LYP-D4_lengths_Å": [2.043], "ωB97M-V_bond_orders": [0.21]}, {"donor": "carboxyl O of C₇H₃NO₄", "B3LYP-D4_lengths_Å": [2.135, 2.135], "ωB97M-V_bond_orders": [0.17, 0.17]}, {"donor": "H₂O", "B3LYP-D4_lengths_Å": [2.095, 2.164, 2.184], "ωB97M-V_bond_orders": [0.17, 0.14, 0.14]}], "ωB97M-V_charges_e": {"Co": 1.41, "C₇H₃NO₄": -1.66, "H₂O, on average": 0.08}, "ωB97M-V_spin_on_the_centre": 2.77, "most_positive_proton": {"on": "O", "ωB97M-V_charge_e": 0.437, "B3LYP-D4_bond_length_Å": 0.971}, "ωB97M-V_levels_eV": {"highest filled": -9.479, "lowest empty": 0.285}, "ωB97M-V_dipole_D": 7.79, "ωB97M-V_SMD_solvation_energy_kJ_per_mol": -227.5, "B3LYP-D4_zero_point_energy_kJ_per_mol": 443.5, "symmetry_number": 2, "searched": {"relaxations by the learned potential": 264, "constitutions ranked by DFT": 32, "forms that DFT began to relax": 9}, "other_forms": [{"form": "[Co(C₇H₃NO₄)(H₂O)₄]", "spin": "quartet", "shape": "octahedral", "donors": {"ring N of C₇H₃NO₄": 1, "carboxyl O of C₇H₃NO₄": 1, "H₂O": 4}, "free_energy_above_it_with_no_outer_waters_kJ_per_mol": {"ωB97M-V": 16.5, "PBE0-D3(BJ)": 17.6, "r²SCAN-D4": 17.9, "LC-ωPBE-D3(BJ)": 23.0}}, {"form": "[Co(C₇H₃NO₄)(H₂O)₂]", "spin": "quartet", "shape": "trigonal bipyramidal", "donors": {"ring N of C₇H₃NO₄": 1, "carboxyl O of C₇H₃NO₄": 2, "H₂O": 2}, "free_energy_above_it_with_no_outer_waters_kJ_per_mol": {"ωB97M-V": 14.6, "PBE0-D3(BJ)": 10.6, "r²SCAN-D4": 18.9, "LC-ωPBE-D3(BJ)": 10.2}}], "B3LYP-D4_harmonic_wavenumbers_cm⁻¹": "47 57 64 76 85 110 116 136 148 154 160 173 178 198 200 224 238 254 296 298 335 373 388 410 415 423 450 489 533 536 548 572 593 682 704 736 779 819 824 878 927 970 1044 1053 1086 1150 1213 1213 1334 1394 1400 1458 1499 1576 1578 1587 1626 1630 1647 1659 3207 3227 3230 3750 3754 3757 3828 3829 3833", "B3LYP-D4_atoms_Å": "Co 0.000 0.000 0.000; N 1.105 -1.353 1.059; C 0.710 -1.674 2.290; C -0.505 -0.885 2.756; O -0.931 -0.014 1.921; O -0.989 -1.110 3.879; C 1.408 -2.632 3.029; C 2.528 -3.230 2.441; C 2.930 -2.859 1.152; C 2.177 -1.893 0.482; C 2.462 -1.328 -0.902; O 1.666 -0.397 -1.276; O 3.418 -1.771 -1.561; H 1.085 -2.895 4.036; H 3.095 -3.983 2.992; H 3.807 -3.302 0.680; O -1.175 1.261 -1.190; O 1.053 1.805 0.634; O -1.259 -1.596 -0.740; H -2.108 1.021 -1.314; H -1.170 2.205 -0.964; H 0.474 2.521 0.941; H 1.594 2.202 -0.068; H -0.972 -2.488 -0.485; H -1.358 -1.628 -1.706", "forms_compared_with_outer_waters": {"about": "Each is from its own search, and as DFT left it. Their free energies are by ωB97M-V and the learned potential's vibrations, and are unsure by about 10 kJ/mol. ", "forms": [{"form": "[Co(C₇H₃NO₄)(H₂O)₃]", "spin": "quartet", "shape": "octahedral", "donors": {"ring N of C₇H₃NO₄": 1, "carboxyl O of C₇H₃NO₄": 2, "H₂O": 3}, "free_energy_kJ_per_mol": 0}, {"form": "[Co(C₇H₃NO₄)(H₂O)₄]", "spin": "quartet", "shape": "octahedral", "donors": {"ring N of C₇H₃NO₄": 1, "carboxyl O of C₇H₃NO₄": 1, "H₂O": 4}, "free_energy_kJ_per_mol": 10}]}, "its_clusters_with_outer_waters": [{"hydrogen_bonds_given_to_the_outer_waters": 6, "hydrogen_bonds_taken_from_them": 7, "ωB97M-V_charge_on_them_e": -0.04, "B3LYP-D4_bonds_to_the_centre_Å": {"ring N of C₇H₃NO₄": [2.045], "carboxyl O of C₇H₃NO₄": [2.137, 2.167], "H₂O": [2.073, 2.184, 2.187]}, "ωB97M-V_chemical_potential_less_that_with_no_outer_waters_kJ_per_mol": -18.2}], "the_first_cluster's_B3LYP-D4_atoms_Å": "Co 0.000 0.000 0.000; N 1.045 -1.539 0.849; C 0.597 -2.057 1.991; C -0.648 -1.367 2.519; O -0.992 -0.322 1.865; O -1.237 -1.824 3.515; C 1.263 -3.121 2.600; C 2.419 -3.613 1.985; C 2.879 -3.039 0.795; C 2.148 -1.983 0.249; C 2.500 -1.222 -1.014; O 1.685 -0.284 -1.332; O 3.524 -1.528 -1.650; H 0.889 -3.544 3.532; H 2.966 -4.442 2.438; H 3.784 -3.397 0.303; O -1.153 1.490 -0.866; O 1.145 1.592 0.969; O -1.277 -1.418 -1.062; H -2.091 1.197 -0.924; H -1.132 2.292 -0.283; H 0.500 2.310 1.171; H 1.733 1.982 0.277; H -2.188 -1.046 -1.052; H -0.970 -1.387 -2.003; O -3.435 0.802 1.934; H -2.506 0.456 1.937; H -3.836 0.295 2.674; O 2.524 0.439 3.088; H 3.003 1.154 3.532; H 2.040 0.882 2.355; O 0.756 4.729 -1.077; H 0.335 4.929 -1.927; H 1.281 3.913 -1.241; O 0.033 -1.148 -3.436; H -0.293 -0.445 -4.019; H 0.742 -0.728 -2.904; O -0.781 3.504 0.882; H -1.669 3.734 1.247; H -0.455 4.198 0.272; O -3.268 3.553 2.009; H -3.994 3.896 1.467; H -3.385 2.570 2.005; O -1.072 -4.013 -0.069; H -1.164 -3.101 -0.425; H -1.671 -4.547 -0.610; O 5.000 2.477 -2.045; H 4.897 1.675 -2.618; H 5.252 3.190 -2.651; O -3.545 0.145 -0.712; H -4.393 0.268 -1.163; H -3.703 0.334 0.248; O 4.551 0.196 -3.495; H 3.884 0.368 -4.177; H 4.115 -0.430 -2.863; O 2.357 2.434 -1.320; H 2.158 1.514 -1.593; H 3.314 2.556 -1.534; O -3.833 -0.985 4.045; H -3.850 -0.595 4.932; H -2.894 -1.258 3.904"}], "notes_on_the_results": {"doubts": ["C₇H₃NO₄²⁻: In a cluster with outer waters: It has an imaginary wavenumber of 101i cm⁻¹, which was counted as real, so it may not be a minimum."]}, "run_times": ["a search by a learned potential (OrbMol-v2, with a cheap continuum), with single points by B3LYP-D4 in C-PCM water in PySCF, 3 runs (3 to 22 atoms): 18 to 286 s each on 8 vCPUs (AMD EPYC).", "relaxation of the likeliest forms by B3LYP-D4 in C-PCM water, in PySCF, 3 runs (15 to 22 atoms): 333 to 1,046 s each on 8 vCPUs (AMD EPYC, Intel Xeon).", "a search by a learned potential (OrbMol-v2, with a cheap continuum), with single points and forces by B3LYP-D4 in C-PCM water in PySCF (22 atoms): 264 s on 8 vCPUs (AMD EPYC).", "relaxation of the likeliest forms by B3LYP-D4 in C-PCM water, in PySCF (3 atoms): 17 s on 4 vCPUs (AMD EPYC).", "vibrations by B3LYP-D4 in C-PCM water, in PySCF (3 atoms): 5 s on 4 vCPUs (AMD EPYC).", "def2-TZVPD single points in PySCF, in four functionals in SMD water, and in ωB97M-V also in C-PCM and a vacuum, 7 runs (3 to 19 atoms): 11 to 529 s each on 4 vCPUs (AMD EPYC).", "vibrations by B3LYP-D4 in C-PCM water, in PySCF, 5 runs (15 to 25 atoms): 166 to 1,193 s each on 16 vCPUs (AMD EPYC, Intel Xeon).", "a search of outer waters by a learned potential (OrbMol-v2, with a cheap continuum), 8 runs (51 to 64 atoms): 582 to 1,753 s each on 32 vCPUs (AMD EPYC, Intel Xeon).", "relaxation with outer waters by B3LYP-D4 in C-PCM water, in PySCF, 6 runs (51 to 55 atoms): 709 to 1,806 s each on 16 vCPUs (AMD EPYC, Intel Xeon).", "vibrations with outer waters by B3LYP-D4 in C-PCM water, in PySCF, 20 runs (51 to 61 atoms): 1,474 to 3,988 s each on 32 vCPUs (AMD EPYC, Intel Xeon).", "def2-TZVPD single points in PySCF, in three functionals in SMD water, 3 runs (55 atoms): 1,372 to 1,709 s each on 16 vCPUs (AMD EPYC).", "a search by a learned potential (OrbMol-v2, with a cheap continuum), with single points by B3LYP-D4 in C-PCM water in PySCF (15 atoms): 181 s on 16 vCPUs (AMD EPYC).", "def2-TZVPD single points in PySCF, in three functionals in SMD water, 5 runs (51 to 64 atoms): 611 to 2,461 s each on 32 vCPUs (AMD EPYC, Intel Xeon).", "a search by a learned potential (OrbMol-v2, with a cheap continuum), with single points and forces by B3LYP-D4 in C-PCM water in PySCF (31 atoms): 2,956 s on 16 vCPUs (AMD EPYC).", "relaxation of the likeliest forms by B3LYP-D4 in C-PCM water, in PySCF (28 atoms): 3,721 s on 16 vCPUs (Intel Xeon).", "def2-TZVPD single points in PySCF, in four functionals in SMD water, and in ωB97M-V also in C-PCM and a vacuum, 4 runs (22 to 28 atoms): 809 to 1,882 s each on 8 vCPUs (AMD EPYC).", "vibrations by B3LYP-D4 in C-PCM water, in PySCF (28 atoms): 1,224 s on 32 vCPUs (AMD EPYC).", "relaxation with outer waters by B3LYP-D4 in C-PCM water, in PySCF, 2 runs (61 to 64 atoms): 2,013 to 4,358 s each on 32 vCPUs (AMD EPYC)."]}